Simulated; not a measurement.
{"formula": "Zr6Co2Al", "space_group": "Immm", "property": "Bader charges", "method": {"name": "r²SCAN, with Bader's analysis of the density", "program": "our DFT code", "known_error": "In our tests on over 100 crystals, our DFT code's and VASP's mean charges of an element differed by 0.01 e in the median, and by about 0.3 e at most, in perchlorates, where our DFT code's match a calculation with all the electrons."}, "notes": ["Sites are numbered by element in the order of the structure's list, and are given only where an element's atoms differ by 0.05 e or more.", "A Bader charge is not an oxidation state: in a salt it's usually smaller, and in an alloy it also counts how the atoms share the space.", "Our own script averages the atoms' charges, and gives any maximum of the density on a bond between two like atoms of a non-metal or metalloid to those atoms.", "Electrons between the atoms, as in an electride, count as an atom's unless the density has a maximum there.", "The remaining notes are on the crystal's structure and ground state.", "r²SCAN puts the magnetic metals Cr, Fe and Co too low in energy beside many of their compounds, so one that has been made can seem unstable, most of all where that element is among its competing phases."], "caution": "The crystal's structure or ground state is in some doubt; see the notes after the results.", "values": {"mean_charges_e": {"Zr": 0.9, "Co": -1.98, "Al": -1.42}, "charges_of_unlike_sites_e": {"Zr1": 0.69, "Zr2": 0.93, "Zr3": 1.07, "Co1": -1.87, "Co2": -2.09, "Al1": -1.55, "Al2": -1.28}, "mean_basin_volumes_Å3": {"Zr": 18.5, "Co": 20.2, "Al": 25.5}}, "structure": {"cell": {"a": 8.547, "b": 8.606, "c": 9.635}, "sites": [["Zr", "8l", 0, 0.2983, 0.2334], ["Zr", "8m", 0.1961, 0, 0.1718], ["Zr", "8n", 0.2991, 0.3179, 0], ["Co", "4g", 0, 0.1568, 0], ["Co", "4i", 0, 0, 0.3686], ["Al", "2b", 0, 0.5, 0.5], ["Al", "2d", 0.5, 0, 0.5]], "relaxed_in": "r²SCAN", "starting_structure": "a calculated one from the Alexandria database"}, "ground_state": {"method": "r²SCAN", "program": "our DFT code", "energy_above_hull_meV_per_atom": 95, "magnetic_order": "antiferromagnetic", "kind_of_order_is_decided_in_this_method": false}, "notes_on_the_results": {"notes": ["The remaining notes are on the crystal's structure and ground state.", "The magnetic order is undecided, since the lowest states are too close to rank with confidence. DFT often gives a metal weak moments that the real one lacks, so this one's may not be real."]}, "run_times": {"this_property": ["Our DFT code, r²SCAN single point with Bader charges (18 atoms, 256 k-points, spin-polarised): 4.9 min on 16 vCPUs (Intel Xeon)."]}}